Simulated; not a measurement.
{"formula": "Sr3(BO3)2", "space_group": "R-3c", "property": "Bader charges", "method": {"name": "r²SCAN, with Bader's analysis of the density", "program": "our DFT code", "known_error": "In our tests on over 100 crystals, our DFT code's and VASP's mean charges of an element differed by 0.01 e in the median, and by about 0.3 e at most, in perchlorates, where our DFT code's match a calculation with all the electrons."}, "notes": ["A Bader charge is not an oxidation state: in a salt it's usually smaller, and in an alloy it also counts how the atoms share the space.", "Our own script averages the atoms' charges, and gives any maximum of the density on a bond between two like atoms of a non-metal or metalloid to those atoms.", "The remaining notes are on the crystal's structure and ground state.", "The gap in r²SCAN is typically 20 to 30% too narrow, by our tests."], "values": {"mean_charges_e": {"Sr": 1.63, "B": 2.39, "O": -1.61}, "mean_basin_volumes_Å3": {"Sr": 16.6, "B": 1.6, "O": 15.9}}, "structure": {"cell": {"a": 9.055, "c": 12.534}, "sites": [["Sr", "18e", 0.3547, 0, 0.25], ["B", "12c", 0, 0, 0.1156], ["O", "36f", 0.01, 0.1581, 0.3857]], "relaxed_in": "r²SCAN", "starting_structure": "a measured one from the Crystallography Open Database"}, "ground_state": {"method": "r²SCAN", "program": "our DFT code", "energy_above_hull_meV_per_atom": 0, "magnetic_order": "none"}, "run_times": {"this_property": ["Our DFT code, r²SCAN single point with Bader charges (22 atoms, 128 k-points): 15 s on 4 vCPUs (AMD EPYC)."]}}